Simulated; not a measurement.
{"formula": "CsRhUS3", "space_group": "Cmcm", "property": "electric field gradients and quadrupole couplings", "method": {"name": "r²SCAN+rVV10", "program": "dft", "known_error": "In our tests on 74 crystals, none a known magnet or with a U, 83 quadrupole couplings lay typically 10% from the measured ones, but small ones can be far off, and in four salts with nearly degenerate d orbitals Fe's Mössbauer splittings were mostly 1.6 to 3 times too large."}, "notes": ["The gradients are for atoms at rest. Vzz is the tensor's principal value of largest size. A coupling is the size of eQVzz/h, for the isotope's tabulated quadrupole moment Q (Stone, IAEA, INDC(NDS)-0833, 2021). A site's number counts its element's sites in the structure's order.", "Spin–orbit coupling is left out, which can move the gradients at and beside U. In our tests it moved some heavy elements' by next to nothing, and Bi's in Bi₂Se₃ by over half.", "The gradients are those of the magnetic state, whose order, uneven filling of the orbitals or slight distortion can give a site a gradient or an asymmetry that the structure's symmetry forbids. Where it makes a site's atoms differ, the largest is given. An NQR line leaves out the hyperfine field of that order, which would split it.", "The remaining notes are on the crystal's structure and ground state.", "A partly filled 5f shell has several states in r²SCAN, and a calculation can end in one that is up to 0.1 eV per atom above the lowest, with another gap and another ranking of the magnetic orders.", "The ground state's moments on uranium are the spins alone, without the orbital moments that spin–orbit coupling brings. The real moments on uranium, and their order, may be quite different, or they may vanish.", "r²SCAN puts the filled 5f levels of uranium too high and the empty ones too low, which can close a gap.", "r²SCAN+rVV10 can give a metal moments that are too large, or that the real one lacks, and can choose the wrong order."], "caution": "Some of these results are doubtful; see the notes after them.", "values": {"sites": {"Cs": {"Vzz_1e21_V_per_m2": 9.64, "asymmetry": 0.33, "isotope": "133Cs", "quadrupole_coupling_size_MHz": 0.799, "highest_NQR_line_MHz": 0.169}, "Rh": {"Vzz_1e21_V_per_m2": -11.3, "asymmetry": 0.96}, "U": {"Vzz_1e21_V_per_m2": null}, "S1": {"Vzz_1e21_V_per_m2": 8.34, "asymmetry": 0.86, "Vzz_axis": "along a", "isotope": "33S", "quadrupole_coupling_size_MHz": 14.0, "highest_NQR_line_MHz": 7.81}, "S2": {"Vzz_1e21_V_per_m2": 6.02, "asymmetry": 0.1, "Vzz_axis": "at 13° to its shortest bond (to Rh)", "isotope": "33S", "quadrupole_coupling_size_MHz": 10.1, "highest_NQR_line_MHz": 5.06}}}, "structure": {"cell": {"a": 3.744, "b": 15.551, "c": 10.218}, "sites": [["Cs", "4c", 0, 0.2604, 0.25], ["Rh", "4c", 0, 0.5359, 0.25], ["U", "4a", 0, 0, 0], ["S", "4c", 0, 0.9487, 0.25], ["S", "8f", 0, 0.3805, 0.5511]], "relaxed_in": "r²SCAN+rVV10", "starting_structure": "a calculated one from the Open Quantum Materials Database"}, "ground_state": {"method": "r²SCAN+rVV10", "program": "dft", "energy_above_hull_meV_per_atom": 14, "magnetic_order": "antiferromagnetic"}, "notes_on_the_results": {"notes": ["In 10²¹ V/m², Vzz comes out as −21.1 (asymmetry 0.81) at U. That isn't given as a value, since the f shell may be partly filled, and this calculation can't be relied on for which of its orbitals are filled.", "By Löwdin's projections, S1's p orbital along the axis of Vzz holds 1.34 electrons, and the two across it 1.48 each on average; S2's p orbital along the axis of Vzz holds 1.44 electrons, and the two across it 1.51 each on average. These counts move charge from anions to cations, so they compare only between sites with like neighbours, and to about 0.03 electron. In our tests an imbalance of under 0.2 electron followed the gradient poorly.", "At Cs and Rh, a coarser mesh of k-points may change the gradient by up to a quarter, or by 0.04 × 10²¹ V/m² where it is small.", "Where the asymmetry is near 1, Vzz's sign and axis say little."]}, "run_times": {"this_property": ["r²SCAN+rVV10 single point with electric field gradients, 2 runs (24 atoms, spin-polarised): 1.7 min (168 k-points) and 1.9 min (312 k-points) on 16 vCPUs (AMD EPYC).", "r²SCAN+rVV10 single point (24 atoms, 160 k-points, spin-polarised): 2.2 min on 16 vCPUs (AMD EPYC).", "Together these used 91 vCPU-minutes."]}}